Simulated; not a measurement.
{"formula": "Zn2SeS", "space_group": "R3m", "property": "quasiparticle band gap", "method": {"name": "G₀W₀ from r²SCAN, without phonons or spin–orbit coupling, but for the values that name the coupling", "program": "dft", "known_error": "In our tests on 44 semiconductors without heavy atoms, none an oxide, G₀W₀ from r²SCAN missed the measured band gap by 0.15 eV on average, and was more often too wide."}, "notes": ["For the gap with spin–orbit coupling, each band edge is moved as the coupling moves it in r²SCAN.", "Excitons absorb light below this gap: by some tens of meV in a covalent semiconductor, by up to several tenths of an eV in an oxide, and by 1 to 4 eV where molecular ions or separate groups, such as NO₂⁻ or VO₄³⁻, hold them.", "The DFT code gives the quasiparticle levels, and our own scripts extrapolate them in plane waves and k-points and interpolate them onto a denser mesh of k-points."], "values": {"band_gap_eV": 2.99, "gap_type": "direct", "valence_top_at": "Γ", "conduction_bottom_at": "Γ", "least_direct_gap_eV": 2.99, "numerical_error_eV": 0.06, "quasiparticle_weight_at_valence_top": 0.79, "quasiparticle_weight_at_conduction_bottom": 0.81, "gap_between_the_same_states_in_r²SCAN_eV": 2.03, "gap_between_the_same_states_with_bare_exchange_eV": 8.8, "band_gap_with_spin_orbit_eV": 2.89, "least_direct_gap_with_spin_orbit_eV": 2.89}, "structure": {"cell": {"a": 3.908, "c": 19.163}, "sites": [["Zn", "3a", 0, 0, 0], ["Zn", "3a", 0, 0, 0.4926], ["Se", "3a", 0, 0, 0.6207], ["S", "3a", 0, 0, 0.1216]], "relaxed_in": "r²SCAN", "starting_structure": "a calculated one from the Materials Project"}, "ground_state": {"method": "r²SCAN", "program": "dft", "energy_above_hull_meV_per_atom": 13, "band_gap_eV": 2.03, "magnetic_order": "none"}, "notes_on_the_results": {"notes": ["On 128 k-points, with the screening and the empty bands cut off at 100 eV, G₀W₀'s gap is an unconverged 2.89 eV. Extrapolating the mesh, from 32 and 128 points, changes that by +0.03 eV. Extrapolating the basis, by runs with harder PAW files and cutoffs of up to 400 eV on a coarser mesh, and by a remainder that is fitted to higher cutoffs in small cells, changes it by +0.08 eV. The numerical error is about ±0.06 eV, mostly from the basis."]}, "run_times": {"this_property": ["G₀W₀@r²SCAN quasiparticle energies with their ground state, 6 runs (4 atoms): from 5 s (4 k-points, 215 bands, 100 eV screening cutoff) to 30 s (128 k-points, 215 bands, 100 eV screening cutoff) on 4 vCPUs (AMD EPYC), summing to 81 s.", "r²SCAN single point with band energies (4 atoms, 108 k-points, bands at 16 k-points): 5 s on 4 vCPUs (AMD EPYC).", "r²SCAN+SOC single point with band energies (4 atoms, 108 k-points, with a search for the band edges over many further k-points): 12 s on 4 vCPUs (AMD EPYC).", "Together these used 6.5 vCPU-minutes."]}}